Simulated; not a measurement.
{"formula": "Sc4Zn3Al", "space_group": "R-3m", "property": "relaxed structure and formation energy", "method": {"name": "r²SCAN", "program": "dft", "known_error": "On alloys and other crystals with few anions or none in our tests, it missed measured formation enthalpies by 0.05 eV per atom and volumes by 1.5% on average. Its competing phases and elements may have used one too. Put on one zero, their energies agreed within 0.13 meV per atom in nine of ten, but about one magnetic run in fifty ended in another state."}, "notes": ["A learned potential took the relaxation's first steps, and DFT finished it. No distortion of lower symmetry was looked for, except any that an order of spins or orbitals brings, so the crystal may be unstable against one.", "The hull is built from a list of measured and predicted phases of these elements, in the same method. Most of those were relaxed by a learned potential and then loosely by DFT, which in a few left the potential's cell as it was.", "In our tests the cohesive energies of 22 transition metals missed by 0.4 eV per atom on average, and a compound carries its elements' errors in proportion.", "The states at the Fermi level are averaged over about 0.1 eV.", "A label such as Sc1 counts that element's sites, in the structure's order.", "The formation energy is relative to hcp Sc (ferromagnetic in r²SCAN, unlike the real metal; the moments lower it by about 40 meV per atom), hcp Zn and fcc Al.", "Our list of phases has no other structure of this formula, so none was compared."], "values": {"formation_energy_eV_per_atom": -0.428, "energy_above_hull_meV_per_atom": 0, "cohesive_energy_eV_per_atom": 3.44, "band_gap_eV": 0.0, "states_at_fermi_level_per_eV_per_atom": 0.7, "unenhanced_sommerfeld_coefficient_mJ_per_K2_per_mol_of_atoms": 1.66, "density_g_per_cm3": 4.47, "volume_Å3_per_atom": 18.7, "magnetic_order": "none", "dimensions_of_bonding": 3, "is_polar": false, "nearest_neighbours_Å": {"Sc–Zn": 2.84, "Sc–Al": 2.91}, "neighbours": {"Sc1": "5 Zn (1 at 2.84, 3 at 2.86 and 1 at 2.90 Å), 3 Al at 2.91 Å and 6 Sc (3 at 3.34 and 3 at 3.41 Å)", "Sc2": "7 Zn (3 at 2.88, 1 at 2.90 and 3 at 2.93 Å), 1 Al at 2.95 Å and 6 Sc (3 at 3.29 and 3 at 3.34 Å)", "Zn1": "8 Sc (2 at 2.84 and 6 at 2.88 Å) [cube]", "Zn2": "8 Sc (3 at 2.86, 2 at 2.90 and 3 at 2.93 Å) and 3 Al at 3.32 Å", "Al": "8 Sc (6 at 2.91 and 2 at 2.95 Å) and 6 Zn at 3.32 Å"}, "shortest_distances_of_other_pairs_Å": {"Zn–Zn": 3.37}, "lowest_mixture_of_other_formulas": [{"formula": "Sc5Zn4Al", "space_group": "P4/mmm", "share_of_atoms": 0.625, "formation_energy_eV_per_atom": -0.424, "structure_is_from": "Alexandria"}, {"formula": "Sc3Zn2Al", "space_group": "Cmmm", "share_of_atoms": 0.375, "formation_energy_eV_per_atom": -0.434, "structure_is_from": "Alexandria"}], "energy_above_that_mixture_meV_per_atom": -1}, "structure": {"cell": {"a": 4.729, "c": 23.178}, "sites": [["Sc", "6c", 0, 0, 0.1227], ["Sc", "6c", 0, 0, 0.3728], ["Zn", "3a", 0, 0, 0], ["Zn", "6c", 0, 0, 0.2478], ["Al", "3b", 0, 0, 0.5]], "relaxed_in": "r²SCAN", "before_relaxation": {"source": "a calculated one from the Alexandria database", "space_group": "R-3m", "cell": {"a": 4.75, "c": 23.291}, "sites": [["Sc", "6c", 0, 0, 0.1233], ["Sc", "6c", 0, 0, 0.3734], ["Zn", "3a", 0, 0, 0], ["Zn", "6c", 0, 0, 0.2486], ["Al", "3b", 0, 0, 0.5]]}}, "notes_on_the_results": {"notes": ["The relaxed crystal is itself among the listed phases, one from Alexandria.", "No lower state came from starting with parallel or opposed spins."]}, "run_times": {"relaxation_and_ground_state": ["The learned potential PET-MAD, first guess at the structure, which DFT may not use (8 atoms): 12 s on 4 vCPUs (AMD EPYC).", "r²SCAN single point, 9 runs (8 atoms): from 8 s (338 k-points, light settings) to 21 s (338 k-points, spin-polarised, light settings) on 4 vCPUs (AMD EPYC), summing to 2.2 min.", "r²SCAN single point, 2 runs (16 atoms, 169 k-points, spin-polarised, light settings): 9 to 11 s each on 16 vCPUs (AMD EPYC).", "r²SCAN relaxation (8 atoms, 256 k-points, 5 steps): 19 s on 4 vCPUs (AMD EPYC).", "r²SCAN single point with band energies (8 atoms, 338 k-points, bands at 154 k-points): 8 s on 16 vCPUs (AMD EPYC).", "Together these used 18 vCPU-minutes."]}}